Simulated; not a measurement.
{"series": "on α-cristobalite SiO₂(101) with 4.9 single silanols per nm²: first MEt₃ binds at O–H and loses Et as C₂H₆; and in this step H₂O replaces the grafted group's Et with OH, releasing C₂H₆, helped by one H₂O from the gas, which passes the proton on", "what_changes": "the central atom M", "about": "These values are gathered from the members' own records, and the series may have further members that aren't given here. A pair of members is compared in the methods that have both. The methods disagree on it if two put it in opposite orders, each by more than any stated margin, and it's otherwise too close to tell if one is within that margin. Signs are counted likewise. A percentage is null where the mean size is within the margin. Agreement between methods doesn't show that they're right.", "quantities": [{"quantity": "the barrier from the lowest earlier minimum on the surface to the saddle, in eV", "methods_and_checks": ["Plane-wave PAW DFT on slabs in the DFT code, with no zero-point terms. A learned potential proposed the structures, r²SCAN+rVV10 converged them, and any other method is a single point on those. This sort of step missed our check against measurements. Against 4 measured apparent activation energies, of silanes with silica's OH and of water with Al–CH₃, with zero-point terms added, r²SCAN+rVV10 was off by 0.27 eV on average (31% of their mean size), and too low in 2. On the same structures the error was 0.26 eV (30%) in HSE06-D3(BJ), 0.28 eV (33%) in rev-vdW-DF2, 0.48 eV (56%) in RPBE. Of 5 differences over 0.3 eV between those cases, r²SCAN+rVV10 had the right sign in 3, and was off by 0.45 eV (55%) on average. One reference was measured in supercritical CO₂, and one is our slope through two measured rates. No barrier of a metal precursor, or on a nitride, was checked. As a rough test of energies, one molecule's ligand exchanges in r²SCAN+rVV10 released this share of a whole cycle's measured heat, which includes the film's condensation: 72% for Al₂O₃. RPBE has no dispersion term, so can put a state that dispersion binds, as it does a large adsorbed molecule, far too high. The methods' agreement is therefore also counted without it. A value “on a cluster” is a hybrid's on the slab, corrected to the named method on a cluster that is cut from it, and so isn't independent of that hybrid's."], "members": [{"member": "Al", "r²SCAN+rVV10": 0.67, "CCSD(T) on a cluster": 0.89, "HSE06-D3(BJ)": 0.75, "rev-vdW-DF2": 0.64, "RPBE": 0.66, "ωB97M-V": 0.83}, {"member": "Ga", "r²SCAN+rVV10": 1.05, "CCSD(T) on a cluster": 1.32, "HSE06-D3(BJ)": 1.17, "rev-vdW-DF2": 1.01, "RPBE": 1.07, "ωB97M-V": 1.27}], "agreement": {"margin": 0.03, "all methods but CCSD(T) on a cluster and RPBE": {"on_each_member's_sign": {"agree": 2, "disagree": 0}, "on_each_pair's_order": {"agree": 1, "disagree": 0}}, "all methods": {"on_each_member's_sign": {"agree": 2, "disagree": 0}, "on_each_pair's_order": {"agree": 1, "disagree": 0}}, "HSE06-D3(BJ) against r²SCAN+rVV10": {"on_each_member's_sign": {"agree": 2, "disagree": 0}, "on_each_pair's_order": {"agree": 1, "disagree": 0}, "mean_difference": 0.1, "mean_absolute_difference_as_percent_of_the_mean_size": 11.6, "mean_absolute_difference_in_changes_between_members_as_percent_of_their_mean_size": 10.5}, "rev-vdW-DF2 against r²SCAN+rVV10": {"on_each_member's_sign": {"agree": 2, "disagree": 0}, "on_each_pair's_order": {"agree": 1, "disagree": 0}, "mean_difference": -0.035, "mean_absolute_difference_as_percent_of_the_mean_size": 4.1, "mean_absolute_difference_in_changes_between_members_as_percent_of_their_mean_size": 2.6}, "ωB97M-V against r²SCAN+rVV10": {"on_each_member's_sign": {"agree": 2, "disagree": 0}, "on_each_pair's_order": {"agree": 1, "disagree": 0}, "mean_difference": 0.19, "mean_absolute_difference_as_percent_of_the_mean_size": 22.1, "mean_absolute_difference_in_changes_between_members_as_percent_of_their_mean_size": 15.8}, "CCSD(T) on a cluster against r²SCAN+rVV10": {"on_each_member's_sign": {"agree": 2, "disagree": 0}, "on_each_pair's_order": {"agree": 1, "disagree": 0}, "mean_difference": 0.245, "mean_absolute_difference_as_percent_of_the_mean_size": 28.5, "mean_absolute_difference_in_changes_between_members_as_percent_of_their_mean_size": 13.2}, "RPBE against r²SCAN+rVV10": {"on_each_member's_sign": {"agree": 2, "disagree": 0}, "on_each_pair's_order": {"agree": 1, "disagree": 0}, "mean_difference": 0.005, "mean_absolute_difference_as_percent_of_the_mean_size": 1.7, "mean_absolute_difference_in_changes_between_members_as_percent_of_their_mean_size": 7.9}}}, {"quantity": "the largest rise on the whole way from the reactants to the products, any desorption included, in eV", "methods_and_checks": ["Plane-wave PAW DFT on slabs in the DFT code, with no zero-point terms. A learned potential proposed the structures, r²SCAN+rVV10 converged them, and any other method is a single point on those. This sort of step missed our check against measurements. Against 4 measured apparent activation energies, of silanes with silica's OH and of water with Al–CH₃, with zero-point terms added, r²SCAN+rVV10 was off by 0.27 eV on average (31% of their mean size), and too low in 2. On the same structures the error was 0.26 eV (30%) in HSE06-D3(BJ), 0.28 eV (33%) in rev-vdW-DF2, 0.48 eV (56%) in RPBE. Of 5 differences over 0.3 eV between those cases, r²SCAN+rVV10 had the right sign in 3, and was off by 0.45 eV (55%) on average. One reference was measured in supercritical CO₂, and one is our slope through two measured rates. No barrier of a metal precursor, or on a nitride, was checked. As a rough test of energies, one molecule's ligand exchanges in r²SCAN+rVV10 released this share of a whole cycle's measured heat, which includes the film's condensation: 72% for Al₂O₃. RPBE has no dispersion term, so can put a state that dispersion binds, as it does a large adsorbed molecule, far too high. The methods' agreement is therefore also counted without it. A value “on a cluster” is a hybrid's on the slab, corrected to the named method on a cluster that is cut from it, and so isn't independent of that hybrid's."], "members": [{"member": "Al", "r²SCAN+rVV10": 1.26, "CCSD(T) on a cluster": 1.17, "HSE06-D3(BJ)": 1.22, "rev-vdW-DF2": 1.12, "RPBE": 0.66, "ωB97M-V": 1.18}, {"member": "Ga", "r²SCAN+rVV10": 1.05, "CCSD(T) on a cluster": 1.32, "HSE06-D3(BJ)": 1.17, "rev-vdW-DF2": 1.01, "RPBE": 1.07, "ωB97M-V": 1.27}], "agreement": {"margin": 0.03, "all methods but CCSD(T) on a cluster and RPBE": {"on_each_member's_sign": {"agree": 2, "disagree": 0}, "on_each_pair's_order": {"agree": 0, "disagree": 1}}, "all methods": {"on_each_member's_sign": {"agree": 2, "disagree": 0}, "on_each_pair's_order": {"agree": 0, "disagree": 1}}, "HSE06-D3(BJ) against r²SCAN+rVV10": {"on_each_member's_sign": {"agree": 2, "disagree": 0}, "on_each_pair's_order": {"agree": 1, "disagree": 0}, "mean_difference": 0.04, "mean_absolute_difference_as_percent_of_the_mean_size": 6.9, "mean_absolute_difference_in_changes_between_members_as_percent_of_their_mean_size": 76.2}, "rev-vdW-DF2 against r²SCAN+rVV10": {"on_each_member's_sign": {"agree": 2, "disagree": 0}, "on_each_pair's_order": {"agree": 1, "disagree": 0}, "mean_difference": -0.09, "mean_absolute_difference_as_percent_of_the_mean_size": 7.8, "mean_absolute_difference_in_changes_between_members_as_percent_of_their_mean_size": 47.6}, "ωB97M-V against r²SCAN+rVV10": {"on_each_member's_sign": {"agree": 2, "disagree": 0}, "on_each_pair's_order": {"agree": 0, "disagree": 1}, "mean_difference": 0.07, "mean_absolute_difference_as_percent_of_the_mean_size": 13.0, "mean_absolute_difference_in_changes_between_members_as_percent_of_their_mean_size": 142.9}, "CCSD(T) on a cluster against r²SCAN+rVV10": {"on_each_member's_sign": {"agree": 2, "disagree": 0}, "on_each_pair's_order": {"agree": 0, "disagree": 1}, "mean_difference": 0.09, "mean_absolute_difference_as_percent_of_the_mean_size": 15.6, "mean_absolute_difference_in_changes_between_members_as_percent_of_their_mean_size": 171.4}, "RPBE against r²SCAN+rVV10": {"on_each_member's_sign": {"agree": 2, "disagree": 0}, "on_each_pair's_order": {"agree": 0, "disagree": 1}, "mean_difference": -0.29, "mean_absolute_difference_as_percent_of_the_mean_size": 26.8, "mean_absolute_difference_in_changes_between_members_as_percent_of_their_mean_size": 295.2}}}, {"quantity": "the saddle's energy from the gas, in eV", "methods_and_checks": ["Plane-wave PAW DFT on slabs in the DFT code, with no zero-point terms. A learned potential proposed the structures, r²SCAN+rVV10 converged them, and any other method is a single point on those. This sort of step missed our check against measurements. Against 4 measured apparent activation energies, of silanes with silica's OH and of water with Al–CH₃, with zero-point terms added, r²SCAN+rVV10 was off by 0.27 eV on average (31% of their mean size), and too low in 2. On the same structures the error was 0.26 eV (30%) in HSE06-D3(BJ), 0.28 eV (33%) in rev-vdW-DF2, 0.48 eV (56%) in RPBE. Of 5 differences over 0.3 eV between those cases, r²SCAN+rVV10 had the right sign in 3, and was off by 0.45 eV (55%) on average. One reference was measured in supercritical CO₂, and one is our slope through two measured rates. No barrier of a metal precursor, or on a nitride, was checked. As a rough test of energies, one molecule's ligand exchanges in r²SCAN+rVV10 released this share of a whole cycle's measured heat, which includes the film's condensation: 72% for Al₂O₃. RPBE has no dispersion term, so can put a state that dispersion binds, as it does a large adsorbed molecule, far too high. The methods' agreement is therefore also counted without it. A value “on a cluster” is a hybrid's on the slab, corrected to the named method on a cluster that is cut from it, and so isn't independent of that hybrid's."], "members": [{"member": "Al", "r²SCAN+rVV10": -0.89, "CCSD(T) on a cluster": -0.52, "HSE06-D3(BJ)": -0.77, "rev-vdW-DF2": -0.79, "RPBE": -0.28, "ωB97M-V": -0.58}, {"member": "Ga", "r²SCAN+rVV10": -0.47, "CCSD(T) on a cluster": -0.08, "HSE06-D3(BJ)": -0.34, "rev-vdW-DF2": -0.35, "RPBE": 0.2, "ωB97M-V": -0.13}], "agreement": {"margin": 0.03, "all methods but CCSD(T) on a cluster and RPBE": {"on_each_member's_sign": {"agree": 2, "disagree": 0}, "on_each_pair's_order": {"agree": 1, "disagree": 0}}, "all methods": {"on_each_member's_sign": {"agree": 1, "disagree": 1}, "on_each_pair's_order": {"agree": 1, "disagree": 0}}, "HSE06-D3(BJ) against r²SCAN+rVV10": {"on_each_member's_sign": {"agree": 2, "disagree": 0}, "on_each_pair's_order": {"agree": 1, "disagree": 0}, "mean_difference": 0.125, "mean_absolute_difference_as_percent_of_the_mean_size": 18.4, "mean_absolute_difference_in_changes_between_members_as_percent_of_their_mean_size": 2.4}, "rev-vdW-DF2 against r²SCAN+rVV10": {"on_each_member's_sign": {"agree": 2, "disagree": 0}, "on_each_pair's_order": {"agree": 1, "disagree": 0}, "mean_difference": 0.11, "mean_absolute_difference_as_percent_of_the_mean_size": 16.2, "mean_absolute_difference_in_changes_between_members_as_percent_of_their_mean_size": 4.8}, "ωB97M-V against r²SCAN+rVV10": {"on_each_member's_sign": {"agree": 2, "disagree": 0}, "on_each_pair's_order": {"agree": 1, "disagree": 0}, "mean_difference": 0.325, "mean_absolute_difference_as_percent_of_the_mean_size": 47.8, "mean_absolute_difference_in_changes_between_members_as_percent_of_their_mean_size": 7.1}, "CCSD(T) on a cluster against r²SCAN+rVV10": {"on_each_member's_sign": {"agree": 2, "disagree": 0}, "on_each_pair's_order": {"agree": 1, "disagree": 0}, "mean_difference": 0.38, "mean_absolute_difference_as_percent_of_the_mean_size": 55.9, "mean_absolute_difference_in_changes_between_members_as_percent_of_their_mean_size": 4.8}, "RPBE against r²SCAN+rVV10": {"on_each_member's_sign": {"agree": 1, "disagree": 1}, "on_each_pair's_order": {"agree": 1, "disagree": 0}, "mean_difference": 0.64, "mean_absolute_difference_as_percent_of_the_mean_size": 94.1, "mean_absolute_difference_in_changes_between_members_as_percent_of_their_mean_size": 14.3}}}, {"quantity": "the adsorption energy, in eV", "methods_and_checks": ["Plane-wave PAW DFT on slabs in the DFT code, with no zero-point terms. A learned potential proposed the structures, r²SCAN+rVV10 converged them, and any other method is a single point on those. This sort of step missed our check against measurements. Against 4 measured apparent activation energies, of silanes with silica's OH and of water with Al–CH₃, with zero-point terms added, r²SCAN+rVV10 was off by 0.27 eV on average (31% of their mean size), and too low in 2. On the same structures the error was 0.26 eV (30%) in HSE06-D3(BJ), 0.28 eV (33%) in rev-vdW-DF2, 0.48 eV (56%) in RPBE. Of 5 differences over 0.3 eV between those cases, r²SCAN+rVV10 had the right sign in 3, and was off by 0.45 eV (55%) on average. One reference was measured in supercritical CO₂, and one is our slope through two measured rates. No barrier of a metal precursor, or on a nitride, was checked. As a rough test of energies, one molecule's ligand exchanges in r²SCAN+rVV10 released this share of a whole cycle's measured heat, which includes the film's condensation: 72% for Al₂O₃. RPBE has no dispersion term, so can put a state that dispersion binds, as it does a large adsorbed molecule, far too high. The methods' agreement is therefore also counted without it. A value “on a cluster” is a hybrid's on the slab, corrected to the named method on a cluster that is cut from it, and so isn't independent of that hybrid's."], "members": [{"member": "Al", "note": "In its adsorbed state a bond of the surface's own has already changed.", "r²SCAN+rVV10": -1.57, "CCSD(T) on a cluster": -1.4, "HSE06-D3(BJ)": -1.52, "rev-vdW-DF2": -1.43, "RPBE": -0.94, "ωB97M-V": -1.41}, {"member": "Ga", "note": "In its adsorbed state a bond of the surface's own has already changed.", "r²SCAN+rVV10": -1.53, "CCSD(T) on a cluster": -1.4, "HSE06-D3(BJ)": -1.5, "rev-vdW-DF2": -1.36, "RPBE": -0.87, "ωB97M-V": -1.4}], "agreement": {"margin": 0.03, "all methods but CCSD(T) on a cluster and RPBE": {"on_each_member's_sign": {"agree": 2, "disagree": 0}, "on_each_pair's_order": {"agree": 0, "disagree": 0, "too_close_to_tell": 1}}, "all methods": {"on_each_member's_sign": {"agree": 2, "disagree": 0}, "on_each_pair's_order": {"agree": 0, "disagree": 0, "too_close_to_tell": 1}}, "HSE06-D3(BJ) against r²SCAN+rVV10": {"on_each_member's_sign": {"agree": 2, "disagree": 0}, "on_each_pair's_order": {"agree": 0, "disagree": 0, "too_close_to_tell": 1}, "mean_difference": 0.04, "mean_absolute_difference_as_percent_of_the_mean_size": 2.6, "mean_absolute_difference_in_changes_between_members_as_percent_of_their_mean_size": 50.0}, "rev-vdW-DF2 against r²SCAN+rVV10": {"on_each_member's_sign": {"agree": 2, "disagree": 0}, "on_each_pair's_order": {"agree": 1, "disagree": 0}, "mean_difference": 0.155, "mean_absolute_difference_as_percent_of_the_mean_size": 10.0, "mean_absolute_difference_in_changes_between_members_as_percent_of_their_mean_size": 75.0}, "ωB97M-V against r²SCAN+rVV10": {"on_each_member's_sign": {"agree": 2, "disagree": 0}, "on_each_pair's_order": {"agree": 0, "disagree": 0, "too_close_to_tell": 1}, "mean_difference": 0.145, "mean_absolute_difference_as_percent_of_the_mean_size": 9.4, "mean_absolute_difference_in_changes_between_members_as_percent_of_their_mean_size": 75.0}, "CCSD(T) on a cluster against r²SCAN+rVV10": {"on_each_member's_sign": {"agree": 2, "disagree": 0}, "on_each_pair's_order": {"agree": 0, "disagree": 0, "too_close_to_tell": 1}, "mean_difference": 0.15, "mean_absolute_difference_as_percent_of_the_mean_size": 9.7, "mean_absolute_difference_in_changes_between_members_as_percent_of_their_mean_size": 100.0}, "RPBE against r²SCAN+rVV10": {"on_each_member's_sign": {"agree": 2, "disagree": 0}, "on_each_pair's_order": {"agree": 1, "disagree": 0}, "mean_difference": 0.645, "mean_absolute_difference_as_percent_of_the_mean_size": 41.6, "mean_absolute_difference_in_changes_between_members_as_percent_of_their_mean_size": 75.0}}}, {"quantity": "the reaction energy, in eV", "methods_and_checks": ["Plane-wave PAW DFT on slabs in the DFT code, with no zero-point terms. A learned potential proposed the structures, r²SCAN+rVV10 converged them, and any other method is a single point on those. This sort of step missed our check against measurements. Against 4 measured apparent activation energies, of silanes with silica's OH and of water with Al–CH₃, with zero-point terms added, r²SCAN+rVV10 was off by 0.27 eV on average (31% of their mean size), and too low in 2. On the same structures the error was 0.26 eV (30%) in HSE06-D3(BJ), 0.28 eV (33%) in rev-vdW-DF2, 0.48 eV (56%) in RPBE. Of 5 differences over 0.3 eV between those cases, r²SCAN+rVV10 had the right sign in 3, and was off by 0.45 eV (55%) on average. One reference was measured in supercritical CO₂, and one is our slope through two measured rates. No barrier of a metal precursor, or on a nitride, was checked. As a rough test of energies, one molecule's ligand exchanges in r²SCAN+rVV10 released this share of a whole cycle's measured heat, which includes the film's condensation: 72% for Al₂O₃. RPBE has no dispersion term, so can put a state that dispersion binds, as it does a large adsorbed molecule, far too high. The methods' agreement is therefore also counted without it. A value “on a cluster” is a hybrid's on the slab, corrected to the named method on a cluster that is cut from it, and so isn't independent of that hybrid's."], "members": [{"member": "Al", "r²SCAN+rVV10": -1.96, "CCSD(T) on a cluster": -1.91, "HSE06-D3(BJ)": -1.84, "rev-vdW-DF2": -1.89, "RPBE": -2.07, "ωB97M-V": -1.86}, {"member": "Ga", "r²SCAN+rVV10": -1.19, "HSE06-D3(BJ)": -1.11, "rev-vdW-DF2": -1.1, "RPBE": -1.32, "ωB97M-V": -1.09}], "agreement": {"margin": 0.03, "all methods but CCSD(T) on a cluster and RPBE": {"on_each_member's_sign": {"agree": 2, "disagree": 0}, "on_each_pair's_order": {"agree": 1, "disagree": 0}}, "all methods": {"on_each_member's_sign": {"agree": 2, "disagree": 0}, "on_each_pair's_order": {"agree": 1, "disagree": 0}}, "HSE06-D3(BJ) against r²SCAN+rVV10": {"on_each_member's_sign": {"agree": 2, "disagree": 0}, "on_each_pair's_order": {"agree": 1, "disagree": 0}, "mean_difference": 0.1, "mean_absolute_difference_as_percent_of_the_mean_size": 6.3, "mean_absolute_difference_in_changes_between_members_as_percent_of_their_mean_size": 5.2}, "rev-vdW-DF2 against r²SCAN+rVV10": {"on_each_member's_sign": {"agree": 2, "disagree": 0}, "on_each_pair's_order": {"agree": 1, "disagree": 0}, "mean_difference": 0.08, "mean_absolute_difference_as_percent_of_the_mean_size": 5.1, "mean_absolute_difference_in_changes_between_members_as_percent_of_their_mean_size": 2.6}, "ωB97M-V against r²SCAN+rVV10": {"on_each_member's_sign": {"agree": 2, "disagree": 0}, "on_each_pair's_order": {"agree": 1, "disagree": 0}, "mean_difference": 0.1, "mean_absolute_difference_as_percent_of_the_mean_size": 6.3, "mean_absolute_difference_in_changes_between_members_as_percent_of_their_mean_size": 0.0}, "RPBE against r²SCAN+rVV10": {"on_each_member's_sign": {"agree": 2, "disagree": 0}, "on_each_pair's_order": {"agree": 1, "disagree": 0}, "mean_difference": -0.12, "mean_absolute_difference_as_percent_of_the_mean_size": 7.6, "mean_absolute_difference_in_changes_between_members_as_percent_of_their_mean_size": 2.6}}}]}